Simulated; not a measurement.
{"formula": "La2NiAl10", "space_group": "I4/mmm", "property": "Bader charges", "method": {"name": "r²SCAN, with Bader's analysis of the density", "program": "our DFT code", "known_error": "In our tests on over 100 crystals, our DFT code's and VASP's mean charges of an element differed by 0.01 e in the median, and by about 0.3 e at most, in perchlorates, where our DFT code's match a calculation with all the electrons."}, "notes": ["A Bader charge is not an oxidation state: in a salt it's usually smaller, and in an alloy it also counts how the atoms share the space.", "Our own script averages the atoms' charges, and gives any maximum of the density on a bond between two like atoms of a non-metal or metalloid to those atoms.", "Electrons between the atoms, as in an electride, count as an atom's unless the density has a maximum there."], "caution": "Some of these results are doubtful; see the notes after them.", "structure": {"cell": {"a": 4.308, "c": 27.472}, "sites": [["La", "4e", 0, 0, 0.1454], ["Ni", "2a", 0, 0, 0], ["Al", "4d", 0, 0.5, 0.25], ["Al", "4e", 0, 0, 0.3047], ["Al", "4e", 0, 0, 0.3963], ["Al", "8g", 0, 0.5, 0.0473]], "relaxed_in": "r²SCAN", "starting_structure": "a calculated one, made by putting other elements into a structure from the Materials Project or the Crystallography Open Database and relaxing it with the learned potential PET-OMat"}, "values": {"mean_charges_e": {"La": 1.33, "Ni": -2.87, "Al": null}, "mean_basin_volumes_Å3": {"La": 23.4, "Ni": 27.2, "Al": 17.5}, "electrons_outside_the_atoms_per_formula_unit": null}, "ground_state": {"method": "r²SCAN", "program": "our DFT code", "energy_above_hull_meV_per_atom": 5, "magnetic_order": "none"}, "notes_on_the_results": {"notes": ["The density has maxima away from the nuclei, whose 1.11 electrons per formula unit belong to no atom.", "Some are so faint that a small change of the density could remove them. Al has +0.13 e with them and about +0.02 without, so its charge is not settled.", "The basins leave out 2% of the cell, where the density is under 0.001 electrons per bohr³ or belongs to no atom."]}, "run_times": {"this_property": ["Our DFT code, r²SCAN single point with Bader charges (13 atoms, 400 k-points): 39 s on 4 vCPUs (AMD EPYC)."]}}